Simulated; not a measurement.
{"material": "monolayer HfSe₂ on Ag(111)", "family": "contacts to monolayer semiconductors", "design": {"channel": "HfSe2", "contact": "Ag", "face": null}, "system": "monolayer HfSe₂ on Ag(111)", "channel": "HfSe₂", "contact": "Ag", "contact_structure": "fcc", "contact_face": "(111)", "method": "One unstrained sheet on a slab of the contact, relaxed in r²SCAN+rVV10 by our DFT code, with 0.1 eV of Gaussian smearing, from a structure that the learned potential PET-MAD had chosen and relaxed. The free sheet's HSE06 band edges, with spin–orbit shifts from r²SCAN in VASP, are placed by the electrostatic potential at the sheet's innermost atoms. The values are the cells' weighted mean.", "check_against_measurements": {"summary": "Against published spectra of 18 monolayers on clean conductors (such as those of Bruix et al.), hole barriers were 0.20 eV off (root mean square, and 0.64 at worst), and the change from one channel to another 0.13 eV off, while three monolayer transistors' electron barriers (Xing et al. and Liu et al.) were 0.16 to 0.63 eV under the calculated ones. The change from one contact to another is much less sure: in those spectra it was 0.23 eV off, no better than predicting no change (0.20), and in devices, mostly of thicker flakes that were calculated as one sheet, it was 0.34 eV off against 0.42, a gain that rests on one laboratory's series, with only 5 of 14 large calculated changes measured at half their size or more. One more measured contact gave no result, as its relaxation didn't settle. A later comparison, with one spectrum each of MoSSe, WSSe, PtTe₂, phosphorene, arsenene and PbI₂ (such as that of Sakano et al.), was worse: their hole barriers were 0.38 eV off (0.73 for phosphorene), and a change of channel 0.41 eV, against 0.73 for predicting none. Beyond those, only the dichalcogenides of Mo and W, PtSe₂, InSe and GaSe were compared. The other properties, the metallic compounds and most of the other contacts weren't.", "properties": {"electron barrier": {"bar": "missed, with an error of 0.23 eV in a change of contact in spectra, against 0.20 for predicting no change, though it met the bar in devices and, over all the spectra, for a change of channel", "least_change_taken_as_resolved": "0.45 eV"}, "hole barrier": {"bar": "missed, with an error of 0.23 eV in a change of contact in spectra, against 0.20 for predicting no change, though it met the bar in devices and, over all the spectra, for a change of channel", "least_change_taken_as_resolved": "0.45 eV"}}, "failed": {"a barrier's change between two contacts, against spectra": "an error in a change of 0.23 eV, against a bar of 0.40 and 0.20 for predicting no change, though it beat that against devices"}}, "limits": "This is an ideal, clean and static contact to an undoped sheet, unlike a metal that is evaporated straight onto one. The free sheet's edges are moved rigidly, which leaves out the contact's screening of the gap and the mixing of their states. Barriers read from transistors can be far lower. Only pure Fe, Co and Ni have spin, and no charge density wave is looked for, though a contact's free top layer can relax into one. The sheet can shift one thin slab's work function by up to about 0.3 eV.", "caution": "Some of these results are doubtful; see the notes after them.", "definitions": "The electron barrier is the sheet's conduction edge less the Fermi level, and the hole barrier the Fermi level less its valence edge. The spacing is between the two facing planes of atoms. The work of separation parts the two without letting either relax.", "free_sheet": {"structure": "1T", "lattice_A": [3.754, 3.754], "ionisation_energy_eV": 5.908, "electron_affinity_eV": 4.772}, "values": {"electron_barrier_eV": 0.171, "hole_barrier_eV": 0.965, "work_function_of_slab_underside_eV": 4.525, "vacuum_level_change_on_adding_sheet_eV": 0.281, "rigid_work_of_separation_J_per_m2": 0.727, "spacing_between_outer_planes_A": 2.671}, "cells": [{"contact_thickness": "4 planes", "contact_strains": [-0.0052, -0.0052], "area_A2": 85.45, "weight": 0.5, "values": {"electron_barrier_eV": 0.164, "hole_barrier_eV": 0.972, "work_function_of_slab_underside_eV": 4.528, "vacuum_level_change_on_adding_sheet_eV": 0.272, "rigid_work_of_separation_J_per_m2": 0.739, "spacing_between_outer_planes_A": 2.671}, "largest_force_eV_per_A": 0.008, "structure_from_learned_potential": {"cell_A": [[-1.877, 9.754, 0.0], [-7.509, -6.503, 0.0], [0.0, 0.0, 27.04]], "symbols": ["Hf", "Se", "Se", "Hf", "Se", "Se", "Hf", "Se", "Se", "Hf", "Se", "Se", "Hf", "Se", "Se", "Hf", "Se", "Se", "Hf", "Se", "Se", "Ag", "Ag", "Ag", "Ag", "Ag", "Ag", "Ag", "Ag", "Ag", "Ag", "Ag", "Ag", "Ag", "Ag", "Ag", "Ag", "Ag", "Ag", "Ag", "Ag", "Ag", "Ag", "Ag", "Ag", "Ag", "Ag", "Ag", "Ag", "Ag", "Ag", "Ag", "Ag", "Ag", "Ag", "Ag", "Ag", "Ag", "Ag", "Ag", "Ag", "Ag", "Ag", "Ag", "Ag", "Ag", "Ag", "Ag", "Ag"], "positions_A": [[-8.846, 1.2, 18.479], [-8.849, 3.366, 20.021], [-6.969, 2.283, 16.876], [-10.725, 4.458, 18.481], [-10.738, 6.617, 20.034], [-8.838, 5.551, 16.907], [-6.968, 4.449, 18.488], [-6.961, 6.614, 20.04], [-5.102, 5.543, 16.88], [-8.849, 7.705, 18.519], [-8.846, 9.887, 20.033], [-6.986, 8.782, 16.906], [-3.221, 4.452, 18.475], [-3.213, 6.62, 20.019], [-1.326, 5.522, 16.897], [-5.096, 7.704, 18.488], [-5.09, 9.876, 20.023], [-3.218, 8.787, 16.88], [-6.966, 10.96, 18.48], [-6.966, 13.123, 20.026], [-5.089, 12.039, 16.87], [-0.019, 0.009, 14.13], [-0.939, 4.897, 14.139], [-1.893, 2.187, 14.143], [-2.814, -0.552, 14.134], [-3.762, -3.268, 14.142], [-2.81, 7.053, 14.13], [-3.766, 4.347, 14.14], [-4.682, 1.627, 14.139], [-5.624, -1.087, 14.142], [-6.586, -3.792, 14.145], [-6.584, 3.784, 14.144], [-7.498, 1.095, 14.14], [-7.822, 2.71, 11.779], [-6.883, -2.168, 11.779], [-0.313, 1.626, 11.779], [-1.252, -1.084, 11.779], [-4.067, 5.961, 11.779], [-1.252, 6.503, 11.779], [-2.19, 3.793, 11.779], [-3.129, 1.084, 11.779], [-4.067, -1.626, 11.779], [-5.006, -4.335, 11.779], [-5.006, 3.252, 11.779], [-5.945, 0.542, 11.779], [-6.257, 2.168, 9.398], [-5.319, -2.71, 9.398], [-6.257, -5.419, 9.398], [-1.564, 8.129, 9.398], [-2.503, 5.419, 9.398], [-7.196, -0.542, 9.398], [-0.626, 3.252, 9.398], [-1.564, 0.542, 9.398], [-2.503, -2.168, 9.398], [-5.319, 4.877, 9.398], [-3.442, 2.71, 9.398], [-4.38, 0.0, 9.398], [-4.693, 1.626, 7.0], [-3.754, -3.252, 7.0], [-6.57, 3.793, 7.0], [-7.509, 1.084, 7.0], [-0.939, 4.877, 7.0], [-5.632, -1.084, 7.0], [-6.57, -3.793, 7.0], [0.0, 0.0, 7.0], [-2.816, 7.045, 7.0], [-3.754, 4.335, 7.0], [-1.877, 2.168, 7.0], [-2.816, -0.542, 7.0]]}, "structure_after_dft": {"cell_A": [[-1.877, 9.754, 0.0], [-7.509, -6.503, 0.0], [0.0, 0.0, 27.04]], "symbols": ["Hf", "Se", "Se", "Hf", "Se", "Se", "Hf", "Se", "Se", "Hf", "Se", "Se", "Hf", "Se", "Se", "Hf", "Se", "Se", "Hf", "Se", "Se", "Ag", "Ag", "Ag", "Ag", "Ag", "Ag", "Ag", "Ag", "Ag", "Ag", "Ag", "Ag", "Ag", "Ag", "Ag", "Ag", "Ag", "Ag", "Ag", "Ag", "Ag", "Ag", "Ag", "Ag", "Ag", "Ag", "Ag", "Ag", "Ag", "Ag", "Ag", "Ag", "Ag", "Ag", "Ag", "Ag", "Ag", "Ag", "Ag", "Ag", "Ag", "Ag", "Ag", "Ag", "Ag", "Ag", "Ag", "Ag"], "positions_A": [[-8.846, 1.201, 18.388], [-8.85, 3.365, 19.929], [-6.966, 2.282, 16.784], [-10.724, 4.455, 18.393], [-10.738, 6.613, 19.946], [-8.836, 5.552, 16.82], [-6.967, 4.451, 18.4], [-6.957, 6.613, 19.951], [-5.098, 5.543, 16.791], [-8.847, 7.704, 18.439], [-8.849, 9.89, 19.944], [-6.985, 8.783, 16.822], [-3.217, 4.452, 18.39], [-3.21, 6.621, 19.928], [-1.327, 5.52, 16.811], [-5.092, 7.705, 18.401], [-5.09, 9.873, 19.932], [-3.218, 8.791, 16.779], [-6.968, 10.958, 18.394], [-6.967, 13.123, 19.934], [-5.089, 12.041, 16.781], [-0.011, 0.001, 14.111], [-0.94, 4.896, 14.133], [-1.89, 2.177, 14.132], [-2.808, -0.552, 14.119], [-3.754, -3.27, 14.133], [-2.811, 7.05, 14.111], [-3.759, 4.341, 14.128], [-4.68, 1.627, 14.131], [-5.616, -1.086, 14.132], [-6.585, -3.799, 14.131], [-6.577, 3.784, 14.132], [-7.496, 1.095, 14.129], [-7.822, 2.71, 11.793], [-6.883, -2.168, 11.793], [-0.313, 1.626, 11.793], [-1.252, -1.084, 11.793], [-4.067, 5.961, 11.793], [-1.252, 6.503, 11.793], [-2.19, 3.793, 11.793], [-3.129, 1.084, 11.793], [-4.067, -1.626, 11.793], [-5.006, -4.335, 11.793], [-5.006, 3.252, 11.793], [-5.945, 0.542, 11.793], [-6.257, 2.168, 9.446], [-5.319, -2.71, 9.446], [-6.257, -5.419, 9.446], [-1.564, 8.129, 9.446], [-2.503, 5.419, 9.446], [-7.196, -0.542, 9.446], [-0.626, 3.252, 9.446], [-1.564, 0.542, 9.446], [-2.503, -2.168, 9.446], [-5.319, 4.877, 9.446], [-3.442, 2.71, 9.446], [-4.38, 0.0, 9.446], [-4.693, 1.626, 7.096], [-3.754, -3.252, 7.096], [-6.57, 3.793, 7.096], [-7.509, 1.084, 7.096], [-0.939, 4.877, 7.096], [-5.632, -1.084, 7.096], [-6.57, -3.793, 7.096], [0.0, 0.0, 7.096], [-2.816, 7.045, 7.096], [-3.754, 4.335, 7.096], [-1.877, 2.168, 7.096], [-2.816, -0.542, 7.096]]}}, {"contact_thickness": "5 planes", "contact_strains": [-0.0052, -0.0052], "area_A2": 85.45, "weight": 0.5, "values": {"electron_barrier_eV": 0.179, "hole_barrier_eV": 0.957, "work_function_of_slab_underside_eV": 4.523, "vacuum_level_change_on_adding_sheet_eV": 0.289, "rigid_work_of_separation_J_per_m2": 0.714, "spacing_between_outer_planes_A": 2.671}, "largest_force_eV_per_A": 0.008, "structure_from_learned_potential": {"cell_A": [[-1.877, 9.754, 0.0], [-7.509, -6.503, 0.0], [0.0, 0.0, 29.451]], "symbols": ["Hf", "Se", "Se", "Hf", "Se", "Se", "Hf", "Se", "Se", "Hf", "Se", "Se", "Hf", "Se", "Se", "Hf", "Se", "Se", "Hf", "Se", "Se", "Ag", "Ag", "Ag", "Ag", "Ag", "Ag", "Ag", "Ag", "Ag", "Ag", "Ag", "Ag", "Ag", "Ag", "Ag", "Ag", "Ag", "Ag", "Ag", "Ag", "Ag", "Ag", "Ag", "Ag", "Ag", "Ag", "Ag", "Ag", "Ag", "Ag", "Ag", "Ag", "Ag", "Ag", "Ag", "Ag", "Ag", "Ag", "Ag", "Ag", "Ag", "Ag", "Ag", "Ag", "Ag", "Ag", "Ag", "Ag", "Ag", "Ag", "Ag", "Ag", "Ag", "Ag", "Ag", "Ag", "Ag", "Ag", "Ag", "Ag"], "positions_A": [[-8.844, 1.196, 20.884], [-8.848, 3.362, 22.427], [-6.966, 2.28, 19.283], [-10.722, 4.455, 20.887], [-10.739, 6.612, 22.443], [-8.835, 5.551, 19.317], [-6.965, 4.445, 20.896], [-6.956, 6.61, 22.451], [-5.1, 5.54, 19.288], [-8.846, 7.702, 20.934], [-8.843, 9.887, 22.443], [-6.986, 8.777, 19.316], [-3.219, 4.45, 20.88], [-3.21, 6.616, 22.425], [-1.319, 5.517, 19.306], [-5.094, 7.702, 20.896], [-5.088, 9.873, 22.43], [-3.216, 8.784, 19.286], [-6.963, 10.957, 20.886], [-6.963, 13.12, 22.431], [-5.086, 12.036, 19.277], [-0.019, 0.01, 16.534], [-0.938, 4.898, 16.543], [-1.893, 2.188, 16.545], [-2.814, -0.553, 16.537], [-3.762, -3.269, 16.544], [-2.81, 7.053, 16.533], [-3.766, 4.347, 16.544], [-4.681, 1.626, 16.542], [-5.623, -1.088, 16.547], [-6.587, -3.792, 16.55], [-6.584, 3.783, 16.547], [-7.497, 1.095, 16.543], [-7.822, 2.71, 14.178], [-6.883, -2.168, 14.178], [-0.313, 1.626, 14.178], [-1.252, -1.084, 14.178], [-4.067, 5.961, 14.178], [-1.252, 6.503, 14.178], [-2.19, 3.793, 14.178], [-3.129, 1.084, 14.178], [-4.067, -1.626, 14.178], [-5.006, -4.335, 14.178], [-5.006, 3.252, 14.178], [-5.945, 0.542, 14.178], [-6.257, 2.168, 11.795], [-5.319, -2.71, 11.795], [-6.257, -5.419, 11.795], [-1.564, 8.129, 11.795], [-2.503, 5.419, 11.795], [-7.196, -0.542, 11.795], [-0.626, 3.252, 11.795], [-1.564, 0.542, 11.795], [-2.503, -2.168, 11.795], [-5.319, 4.877, 11.795], [-3.442, 2.71, 11.795], [-4.38, 0.0, 11.795], [-4.693, 1.626, 9.402], [-3.754, -3.252, 9.402], [-6.57, 3.793, 9.402], [-7.509, 1.084, 9.402], [-0.939, 4.877, 9.402], [-5.632, -1.084, 9.402], [-6.57, -3.793, 9.402], [0.0, 0.0, 9.402], [-2.816, 7.045, 9.402], [-3.754, 4.335, 9.402], [-1.877, 2.168, 9.402], [-2.816, -0.542, 9.402], [-3.129, 1.084, 7.0], [-4.067, 5.961, 7.0], [-5.006, 3.252, 7.0], [-5.945, 0.542, 7.0], [-6.883, -2.168, 7.0], [-4.067, -1.626, 7.0], [-5.006, -4.335, 7.0], [-7.822, 2.71, 7.0], [-1.252, 6.503, 7.0], [-2.19, 3.793, 7.0], [-0.313, 1.626, 7.0], [-1.252, -1.084, 7.0]]}, "structure_after_dft": {"cell_A": [[-1.877, 9.754, 0.0], [-7.509, -6.503, 0.0], [0.0, 0.0, 29.451]], "symbols": ["Hf", "Se", "Se", "Hf", "Se", "Se", "Hf", "Se", "Se", "Hf", "Se", "Se", "Hf", "Se", "Se", "Hf", "Se", "Se", "Hf", "Se", "Se", "Ag", "Ag", "Ag", "Ag", "Ag", "Ag", "Ag", "Ag", "Ag", "Ag", "Ag", "Ag", "Ag", "Ag", "Ag", "Ag", "Ag", "Ag", "Ag", "Ag", "Ag", "Ag", "Ag", "Ag", "Ag", "Ag", "Ag", "Ag", "Ag", "Ag", "Ag", "Ag", "Ag", "Ag", "Ag", "Ag", "Ag", "Ag", "Ag", "Ag", "Ag", "Ag", "Ag", "Ag", "Ag", "Ag", "Ag", "Ag", "Ag", "Ag", "Ag", "Ag", "Ag", "Ag", "Ag", "Ag", "Ag", "Ag", "Ag", "Ag"], "positions_A": [[-8.842, 1.198, 20.787], [-8.848, 3.362, 22.326], [-6.962, 2.28, 19.181], [-10.722, 4.453, 20.792], [-10.735, 6.61, 22.344], [-8.834, 5.549, 19.218], [-6.965, 4.449, 20.8], [-6.954, 6.611, 22.349], [-5.095, 5.538, 19.188], [-8.844, 7.702, 20.837], [-8.846, 9.886, 22.342], [-6.982, 8.782, 19.219], [-3.214, 4.449, 20.791], [-3.208, 6.62, 22.325], [-1.325, 5.518, 19.208], [-5.091, 7.701, 20.799], [-5.086, 9.87, 22.33], [-3.216, 8.788, 19.174], [-6.965, 10.954, 20.794], [-6.964, 13.12, 22.332], [-5.088, 12.038, 19.178], [-0.01, 0.0, 16.51], [-0.94, 4.893, 16.528], [-1.888, 2.176, 16.53], [-2.809, -0.55, 16.518], [-3.755, -3.268, 16.53], [-2.811, 7.049, 16.51], [-3.759, 4.34, 16.527], [-4.682, 1.626, 16.53], [-5.618, -1.086, 16.526], [-6.583, -3.798, 16.525], [-6.576, 3.784, 16.531], [-7.497, 1.092, 16.527], [-7.822, 2.71, 14.175], [-6.883, -2.168, 14.175], [-0.313, 1.626, 14.175], [-1.252, -1.084, 14.175], [-4.067, 5.961, 14.175], [-1.252, 6.503, 14.175], [-2.19, 3.793, 14.175], [-3.129, 1.084, 14.175], [-4.067, -1.626, 14.175], [-5.006, -4.335, 14.175], [-5.006, 3.252, 14.175], [-5.945, 0.542, 14.175], [-6.257, 2.168, 11.821], [-5.319, -2.71, 11.821], [-6.257, -5.419, 11.821], [-1.564, 8.129, 11.821], [-2.503, 5.419, 11.821], [-7.196, -0.542, 11.821], [-0.626, 3.252, 11.821], [-1.564, 0.542, 11.821], [-2.503, -2.168, 11.821], [-5.319, 4.877, 11.821], [-3.442, 2.71, 11.821], [-4.38, 0.0, 11.821], [-4.693, 1.626, 9.466], [-3.754, -3.252, 9.466], [-6.57, 3.793, 9.466], [-7.509, 1.084, 9.466], [-0.939, 4.877, 9.466], [-5.632, -1.084, 9.466], [-6.57, -3.793, 9.466], [0.0, 0.0, 9.466], [-2.816, 7.045, 9.466], [-3.754, 4.335, 9.466], [-1.877, 2.168, 9.466], [-2.816, -0.542, 9.466], [-3.129, 1.084, 7.098], [-4.067, 5.961, 7.098], [-5.006, 3.252, 7.098], [-5.945, 0.542, 7.098], [-6.883, -2.168, 7.098], [-4.067, -1.626, 7.098], [-5.006, -4.335, 7.098], [-7.822, 2.71, 7.098], [-1.252, 6.503, 7.098], [-2.19, 3.793, 7.098], [-0.313, 1.626, 7.098], [-1.252, -1.084, 7.098]]}}], "notes_on_the_results": {"known_limit": "For monolayer HfSe₂ on Ag(111), the barriers depend on where in the sheet its HSE06 edges are lined up. If r²SCAN+rVV10's potential is read at the face that is away from the contact, in place of the innermost atoms, the electron barrier is about 0.15 eV lower, and the hole barrier as much higher, which is 13% of the sheet's gap. Which reading is the better is untested here, so that is an uncertainty, and not a correction. Both come from the same runs of our DFT code, and differ because the contact doesn't shift the potential evenly through the sheet.", "notes": ["in the slab's own method the sheet's conduction edge lies at +0.00 eV from the Fermi level, so with 0.1 eV of smearing electrons enter that band and hold the Fermi level there; the electron barrier uses HSE06's edge with its spin–orbit shift, which lies at +0.17 eV from that one", "some of the sheet's atoms lie about a bond's length from the contact's, so mixed states may lie in its gap"]}, "run_times": ["starting structure from the learned potential PET-MAD, 2 runs (69 to 81 atoms): 36 to 41 s each on 16 vCPUs (AMD EPYC).", "r²SCAN+rVV10 relaxation in our DFT code, 2 runs (69 to 81 atoms): 618 to 1,399 s each on 16 vCPUs (AMD EPYC, Intel Xeon).", "r²SCAN+rVV10 single point in our DFT code, 2 runs (69 to 81 atoms): 103 to 173 s each on 60 vCPUs (AMD EPYC).", "r²SCAN+rVV10 single points on the whole and its two parts in our DFT code, 2 runs (69 to 81 atoms): 131 to 576 s each on 16 vCPUs (AMD EPYC, Intel Xeon)."]}